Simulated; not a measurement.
{"formula": "FeCo2Pt6", "space_group": "C2/m", "property": "relaxed structure and formation energy", "method": {"name": "r²SCAN", "program": "our DFT code", "known_error": "On magnetic metals in our tests, it missed measured formation enthalpies by 0.08 eV per atom and volumes by 2% on average. Its competing phases and elements may have used any of our builds. Put on one zero, their energies agreed within 0.13 meV per atom in nine of ten, but about one magnetic run in fifty ended in another state."}, "notes": ["A learned potential took the relaxation's first steps, and DFT finished it. No distortion of lower symmetry was looked for, except any that an order of spins or orbitals brings, so the crystal may be unstable against one.", "The values with spin–orbit coupling rest on a further run, with no atom moved and the spins started along c. All the others leave it out. In our tests on six compounds, our DFT code and VASP differed by 0.01 eV per atom on average in the coupling's effect on the formation energy.", "The hull is built from a list of measured and predicted phases of these elements, in the same method. Most of those were relaxed by a learned potential and then loosely by DFT, which in a few left the potential's cell as it was.", "In our tests the cohesive energies of 22 transition metals missed by 0.4 eV per atom on average, and a compound carries its elements' errors in proportion.", "The states at the Fermi level are averaged over about 0.1 eV.", "A label such as Pt1 counts that element's sites, in the structure's order.", "The formation energy is relative to ferromagnetic bcc Fe, ferromagnetic fcc Co (lower in r²SCAN than its usual form) and fcc Pt.", "r²SCAN puts the magnetic metals Cr, Fe and Co too low in energy beside many of their compounds, so one that has been made can seem unstable, most of all where that element is among its competing phases. In our tests, the formation energies of CoSb, Co₂P, Zr₂Co, HfCo₂, FeGe, FeSi and Cr₃Si lay about 0.1 to 0.2 eV per atom above measured ones, but those of Pt's alloys with Cr or Fe (CrPt₃, FePt, FePt₃ and Fe₃Pt) lay about as far below.", "r²SCAN can give a metal moments that are too large, or that the real one lacks, and can choose the wrong order."], "values": {"formation_energy_eV_per_atom": -0.185, "energy_above_hull_meV_per_atom": 43, "cohesive_energy_eV_per_atom": 5.54, "band_gap_eV": 0.0, "states_at_fermi_level_per_eV_per_atom": 0.67, "unenhanced_sommerfeld_coefficient_mJ_per_K2_per_mol_of_atoms": 1.58, "density_g_per_cm3": 17.42, "volume_Å3_per_atom": 14.24, "magnetic_order": "ferromagnetic", "kind_of_order_is_decided_in_this_method": true, "net_moment_μB_per_formula_unit": 9.45, "formation_energy_with_spin_orbit_eV_per_atom": -0.17, "band_gap_with_spin_orbit_eV": 0.0, "states_at_fermi_level_with_spin_orbit_per_eV_per_atom": 0.68, "dimensions_of_bonding": 3, "is_polar": false, "nearest_neighbours_Å": {"Fe–Pt": 2.61, "Co–Pt": 2.62, "Pt–Pt": 2.69}, "neighbours": {"Fe": "8 Pt (2 at 2.61, 4 at 2.67 and 2 at 2.74 Å) and 4 Co at 2.72 Å [cuboctahedron]", "Co": "10 Pt at 2.62 to 2.76 Å and 2 Fe at 2.72 Å [cuboctahedron]", "Pt1": "1 Fe at 2.61 Å, 3 Co (2 at 2.68 and 1 at 2.71 Å) and 8 Pt at 2.70 to 2.92 Å [cuboctahedron]", "Pt2": "9 Pt (4 at 2.71, 4 at 2.78 and 1 at 2.80 Å) and 3 Co (1 at 2.73 and 2 at 2.74 Å) [cuboctahedron]", "Pt3": "4 Co (1 at 2.62, 1 at 2.69 and 2 at 2.76 Å), 3 Fe (2 at 2.67 and 1 at 2.74 Å) and 5 Pt (2 at 2.69, 2 at 2.70 and 1 at 2.80 Å) [cuboctahedron]"}, "shortest_distances_of_other_pairs_Å": {"Co–Co": 3.83, "Fe–Fe": 3.87}, "lowest_mixture_of_other_formulas": [{"formula": "FeCo5Pt12", "space_group": "Cmmm", "share_of_atoms": 0.667, "formation_energy_eV_per_atom": -0.19, "structure_is_by_analogy": true}, {"formula": "Fe2CoPt6", "space_group": "Fmmm", "share_of_atoms": 0.333, "formation_energy_eV_per_atom": -0.289, "structure_is_from": "Alexandria"}], "energy_above_that_mixture_meV_per_atom": 38}, "structure": {"cell": {"a": 8.561, "b": 3.867, "c": 8.148, "beta": 108.13}, "sites": [["Fe", "2a", 0, 0, 0], ["Co", "4i", 0.3323, 0, 0.7802], ["Pt", "4i", -0.0003, 0, 0.6793], ["Pt", "4i", 0.3333, 0, 0.4455], ["Pt", "4i", 0.3371, 0, 0.1031]], "relaxed_in": "r²SCAN", "before_relaxation": {"source": "a calculated one from the Alexandria database", "space_group": "C2/m", "cell": {"a": 8.591, "b": 3.883, "c": 8.185, "beta": 107.77}, "sites": [["Fe", "2a", 0, 0, 0], ["Co", "4i", 0.3336, 0, 0.7785], ["Pt", "4i", 0.0009, 0, 0.6806], ["Pt", "4i", 0.3321, 0, 0.4435], ["Pt", "4i", 0.3351, 0, 0.1027]]}}, "notes_on_the_results": {"notes": ["The crystal lies 43 meV per atom above another structure of this formula, one built by analogy with a form of Co₂NiPt₆, in space group Fmmm. That structure has a formation energy of −0.228 eV per atom and 14.2 Å³ per atom, and is listed with 9 atoms in its primitive cell. On its own mesh of k-points, that structure's gap is zero in r²SCAN."]}, "run_times": {"relaxation_and_ground_state": ["The learned potential PET-OMat, first guess at the structure, which DFT may not use (9 atoms): 9 s on 4 vCPUs (AMD EPYC).", "Our DFT code, r²SCAN single point, 2 runs (9 atoms): 18 s (384 k-points, light settings) and 20 s (72 k-points, spin-polarised) on 4 vCPUs (Intel Xeon).", "Our DFT code, r²SCAN single point, 19 runs (spin-polarised): from 8 s (9 atoms, 400 k-points, light settings) to 2.1 min (18 atoms, 192 k-points, light settings) on 16 vCPUs, summing to 16 min.", "Our DFT code, r²SCAN relaxation, 5 runs (spin-polarised): from 31 s (9 atoms, 300 k-points, 5 steps) to 71 s (9 atoms, 300 k-points, 7 steps) on 16 vCPUs, summing to 4.3 min.", "Our DFT code, r²SCAN single point with band energies, 2 runs (9 atoms, 784 k-points, bands at 274 k-points, spin-polarised): 26 s each on 16 vCPUs (AMD EPYC).", "Our DFT code, r²SCAN single point with density of states (9 atoms, 144 k-points, 1,152-point k-mesh for the density of states, spin-polarised): 13 s on 16 vCPUs (Intel Xeon).", "Our DFT code, r²SCAN+SOC single point with density of states (9 atoms, 144 k-points, 1,152-point k-mesh for the density of states): 2.0 min on 16 vCPUs (Intel Xeon).", "Together these used 6.2 vCPU-hours."]}}